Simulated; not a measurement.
{"conductor": "Rh (fcc)", "boundary": "Σ9 (114)[1-10] symmetric tilt boundary", "disorientation_deg": 38.9, "guest": "Ta", "series": ["The resistance that guests add to the Σ9 (114)[1-10] symmetric tilt boundary of Rh (fcc)", "The resistance that Ta adds to conductors' grain boundaries"], "method": "Landauer transmission at zero bias between two semi-infinite perfect crystals, from plane-wave PAW DFT in our DFT code, in r²SCAN, PBEsol and LAK (the meta-GGA of Lebeda, Aschebrock and Kümmel), all on one structure. The junction's potential comes from a slab of 120 atoms, with about 15 Å or more of each crystal, k-points that span 38 Å or more, a Gaussian smearing of 0.1 eV and no search for lower electronic states. Each crystal's potential comes from a bulk run of its own. The plane waves fade out smoothly around 450 eV in r²SCAN, 360 eV in PBEsol and 570 eV in LAK. The conductance per area, G, is averaged over the electrons' energies at 300 K, with the atoms at rest, and is summed over 498 inequivalent k-points in r²SCAN, which the program refined. With G₁ and G₂ the perfect crystals' ballistic conductances, the specific resistance is 1/G − (1/G₁ + 1/G₂)/2, a formula that takes the arriving electrons' directions to be randomised. 1 fΩ m² is 10⁻¹⁵ Ω m². Those sizes and methods are of the cell with 3.26 guests per nm². The clean boundary has the same cutoffs, in its own repeat.", "structure_found_by": "The clean boundary is flat, ordered and at 0 K. 1,774 trials on interatomic potentials, ranked by the learned potential PET-MAD, proposed its forms. r²SCAN relaxed the best in a periodic bicrystal, whose boundaries are about 12 Å apart, and this is the lowest that ended soundly, or the simplest that ties with it. It was then set between two perfect crystals at r²SCAN's lattice, which were held at the offset of that bicrystal's grains, and r²SCAN relaxed the 24 Å between them again, in a slab with about 7 Å or more of each. At 0.82 guests per nm², a learned potential proposed the guest's sites, r²SCAN relaxed 7 of them, and the lowest sound one was taken. Each denser cell starts from that site in a smaller repeat, with no new search, so it needn't be the lowest form at its coverage, and whether it would form wasn't calculated. Every cell was relaxed as a bicrystal with guests at one of its two boundaries, whose grains could part and slide, and then between perfect crystals as the clean one was. The guests are an ordered array, and not a random one. The dilute guest had no moment over 0.1 μB, so no cell has spin.", "tests": "On 15 ordered grain boundaries in 11 conductors, 25 Å of each crystal in the slab changed the resistance by at most 0.5%. Relaxing a region about 10 Å thicker around each of those boundaries changed its resistance by at most 2%. As a second code, SIESTA with TBtrans repeated 200 of our smaller ordered boundaries in PBEsol, on the same structures and by the same formula. Of those, 95 had a guest, and 183 were drawn at random. It gave no result on 2 more. Our DFT code's whole resistance differed from SIESTA's by a median 1.3%, and by at most 20%. In seven null tests, in which the guest was the host's own atom in a shaken supercell, the resistance came within 1.5% of the clean boundary's, and our margin for a real change is twice that. Without the refined run, what the guests add in the main method moved by a median 0.2% of the clean boundary's resistance, and by at most 3%, in 51 cells of 19 cases. A null test at copper's coherent twin was then 3.6% off, so without that run the margin is 7% at a boundary that reflects under a tenth.", "lab_check": "We found no usable measurement of what a known amount of an impurity adds to a boundary's resistance. On elemental metals' clean boundaries this method missed its lab check, as in earlier studies, since real polycrystals resisted up to several times as much.", "the_dilute_site": {"about": "In r²SCAN, PBEsol and RPBE, on r²SCAN's structures, scaled to each method's lattice, at a fixed length and at 0 K. A negative energy favours the boundary over the guest's lowest site in the bulk. In 20 tests, twice the area moved such an energy by about 0.04 eV on average (3 to 6% of the mean size), and by 0.2 eV at most. The lab check above isn't of these energies.", "sort": "in place of Rh", "distance_from_the_boundary's_plane_A": 2.2, "segregation_energy_eV": {"r²SCAN": -0.41, "PBEsol": -0.48, "RPBE": -0.36}}, "by_coverage": [{"guests_per_nm2": 0.82, "guests'_spacing_along_their_rows_and_between_those_A": [10.7, 11.3], "doubts": ["Some of these results are doubtful; see the notes after them."], "results": {"r²SCAN": {"specific_resistance_fOhm_m2": 0.449, "conductance_per_fOhm_m2": 1.149, "perfect_crystal's_ballistic_conductance_per_fOhm_m2": 2.37, "percent_of_channels_reflected": 51.6, "program's_estimate_of_the_k_sum's_error_in_the_conductance_percent": 0.9}, "PBEsol": {"specific_resistance_fOhm_m2": 0.459, "conductance_per_fOhm_m2": 1.132, "perfect_crystal's_ballistic_conductance_per_fOhm_m2": 2.36, "percent_of_channels_reflected": 52.0, "program's_estimate_of_the_k_sum's_error_in_the_conductance_percent": 0.8}, "LAK": {"specific_resistance_fOhm_m2": 0.437, "conductance_per_fOhm_m2": 1.169, "perfect_crystal's_ballistic_conductance_per_fOhm_m2": 2.39, "percent_of_channels_reflected": 51.1, "program's_estimate_of_the_k_sum's_error_in_the_conductance_percent": 0.8}}, "clean_boundary's_specific_resistance_fOhm_m2": {"r²SCAN": 0.41, "PBEsol": 0.419, "LAK": 0.399}, "added_resistance_fOhm_m2": {"r²SCAN": 0.039, "PBEsol": 0.04, "LAK": 0.038}, "added_as_percent_of_the_clean": {"r²SCAN": 10, "PBEsol": 10, "LAK": 10}, "agreement": "All 3 methods with a value have it raise the resistance, by 10%.", "in_r²SCAN": {"guest's_neighbours_within_1.25_times_its_shortest_bonds_A": {"Rh": [2.63, 2.63, 2.77, 2.78, 2.79, 2.79, 2.81, 2.81, 2.86, 2.86, 2.88, 2.88, 2.95]}, "widening_over_the_clean_boundary_A": 0.02, "grains'_slide_from_the_start_A": 0.01, "largest_change_in_a_distance_under_3.5_A_from_the_start_A": 0.02, "guest's_Bader_charge_e": 1.62}, "notes_on_the_results": {"doubts": ["In r²SCAN and PBEsol and LAK this cell or the clean one lacks the second, refined self-consistent run, so their difference is less sure."]}}, {"guests_per_nm2": 3.26, "guests'_spacing_along_their_rows_and_between_those_A": [2.7, 11.4], "doubts": ["Some of these results are doubtful; see the notes after them."], "results": {"r²SCAN": {"specific_resistance_fOhm_m2": 0.549, "conductance_per_fOhm_m2": 1.03, "perfect_crystal's_ballistic_conductance_per_fOhm_m2": 2.37, "percent_of_channels_reflected": 56.5, "program's_estimate_of_the_k_sum's_error_in_the_conductance_percent": 0.9}, "PBEsol": {"specific_resistance_fOhm_m2": 0.559, "conductance_per_fOhm_m2": 1.017, "perfect_crystal's_ballistic_conductance_per_fOhm_m2": 2.36, "percent_of_channels_reflected": 56.9, "program's_estimate_of_the_k_sum's_error_in_the_conductance_percent": 0.9}, "LAK": {"specific_resistance_fOhm_m2": 0.535, "conductance_per_fOhm_m2": 1.049, "perfect_crystal's_ballistic_conductance_per_fOhm_m2": 2.39, "percent_of_channels_reflected": 56.1, "program's_estimate_of_the_k_sum's_error_in_the_conductance_percent": 0.9}}, "clean_boundary's_specific_resistance_fOhm_m2": {"r²SCAN": 0.41, "PBEsol": 0.419, "LAK": 0.399}, "added_resistance_fOhm_m2": {"r²SCAN": 0.139, "PBEsol": 0.14, "LAK": 0.136}, "added_as_percent_of_the_clean": {"r²SCAN": 34, "PBEsol": 34, "LAK": 34}, "agreement": "All 3 methods with a value have it raise the resistance, by 34%.", "in_r²SCAN": {"guest's_neighbours_within_1.25_times_its_shortest_bonds_A": {"Ta": [2.69, 2.69], "Rh": [2.76, 2.8, 2.8, 2.8, 2.82, 2.82, 2.87, 2.88, 2.88, 2.91, 2.91]}, "widening_over_the_clean_boundary_A": 0.05, "grains'_slide_from_the_start_A": 0.05, "largest_change_in_a_distance_under_3.5_A_from_the_start_A": 0.17, "guest's_Bader_charge_e": 1.29}, "notes_on_the_results": {"doubts": ["In r²SCAN and PBEsol and LAK this cell or the clean one lacks the second, refined self-consistent run, so their difference is less sure."]}}], "the_boundary": {"about": "In r²SCAN, for the clean boundary in the periodic bicrystal. A bond joins atoms within 3.24 Å. An atom is disturbed if its neighbours lie, as a root mean square, over a tenth of the shortest bond from their places in either grain.", "lattice_constants_A": [3.801, 3.801, 3.801], "energy_J_m2": 1.258, "excess_volume_A3_per_A2": 0.16, "repeat's_area_A2": 30.6, "the_boundary's_plane_is": "a glide plane", "disturbed_atoms_per_nm2": 45.7, "net_bonds_missing_per_nm2": 6.5, "shortest_distances_A": {"bicrystal": {"Rh–Rh": 2.57}, "bulk": {"Rh–Rh": 2.69}}}, "structure_at_3.26_guests_per_nm2": {"guest's_place_among_the_atoms_between_counted_from_0": 22, "repeat_in_the_plane_A": [[2.6874, 0.0, 0.0], [0.0, 11.4019, 0.0]], "lower_crystal": {"fills_the_heights_below_A": 0.08, "vectors_A": [[-2.6874, 0.0, 0.0], [0.0, -11.4019, 0.0], [1.3437, -4.4341, 0.4479]], "atoms_A": [["Rh", 2.016, 2.854, 6.127]]}, "atoms_between_A": [["Rh", 0.672, 3.488, 0.299], ["Rh", 2.016, 10.457, 0.771], ["Rh", 0.672, 6.021, 1.187], ["Rh", 2.016, 1.594, 1.649], ["Rh", 0.672, 8.556, 2.099], ["Rh", 2.016, 4.117, 2.529], ["Rh", 0.672, 11.105, 3.008], ["Rh", 2.016, 6.65, 3.415], ["Rh", 0.672, 2.23, 3.905], ["Rh", 2.016, 9.201, 4.346], ["Rh", 0.672, 4.739, 4.761], ["Rh", 2.016, 0.339, 5.241], ["Rh", 0.672, 7.292, 5.628], ["Rh", 2.016, 2.838, 6.184], ["Rh", 0.672, 9.878, 6.591], ["Rh", 2.016, 5.391, 6.954], ["Rh", 0.672, 0.968, 7.606], ["Rh", 2.016, 7.943, 7.831], ["Rh", 0.672, 3.423, 8.42], ["Rh", 2.016, 10.486, 8.871], ["Rh", 0.672, 6.061, 9.088], ["Rh", 0.672, 8.487, 10.064], ["Ta", 2.016, 1.598, 10.104], ["Rh", 2.016, 4.326, 10.503], ["Rh", 0.672, 10.785, 11.175], ["Rh", 0.672, 6.394, 11.627], ["Rh", 0.672, 2.963, 12.254], ["Rh", 2.016, 8.494, 12.407], ["Rh", 2.016, 0.778, 12.859], ["Rh", 2.016, 5.177, 13.439], ["Rh", 0.672, 10.114, 13.954], ["Rh", 2.016, 2.844, 14.542], ["Rh", 0.672, 7.347, 14.613], ["Rh", 2.016, 0.413, 15.461], ["Rh", 0.672, 4.817, 15.73], ["Rh", 2.016, 9.208, 16.112], ["Rh", 0.672, 2.296, 16.735], ["Rh", 2.016, 6.72, 16.984], ["Rh", 0.672, 11.109, 17.575], ["Rh", 2.016, 4.209, 18.002], ["Rh", 0.672, 8.598, 18.387], ["Rh", 2.016, 1.634, 18.924], ["Rh", 0.672, 6.105, 19.288], ["Rh", 2.016, 10.499, 19.785], ["Rh", 0.672, 3.549, 20.227], ["Rh", 2.016, 7.984, 20.649], ["Rh", 0.672, 1.0, 21.141], ["Rh", 2.016, 5.454, 21.545], ["Rh", 0.672, 9.871, 22.023], ["Rh", 2.016, 2.909, 22.461], ["Rh", 0.672, 7.345, 22.899], ["Rh", 2.016, 0.371, 23.367], ["Rh", 0.672, 4.809, 23.792], ["Rh", 2.016, 9.238, 24.254]], "upper_crystal": {"fills_the_heights_above_A": 24.476, "vectors_A": [[2.6874, 0.0, 0.0], [0.0, 11.4019, 0.0], [-1.3437, 4.4341, 0.4479]], "atoms_A": [["Rh", 0.672, 8.606, 18.429]]}}, "run_times": ["r²SCAN relaxation between two leads, in our DFT code (86 atoms): 10 s on one H200.", "r²SCAN relaxation of a bicrystal and its third vector, in our DFT code, 2 runs (216 atoms): 97 to 336 s each on 32 vCPUs (AMD EPYC).", "r²SCAN relaxation between two leads, in our DFT code, in which at least one calculation stopped for want of memory: 458 s on 32 vCPUs (AMD EPYC).", "r²SCAN relaxation between two leads, in our DFT code (344 atoms): 52 s on one H100.", "r²SCAN transmission in our DFT code (480 atoms): 1,239 s on one H100.", "PBEsol transmission in our DFT code (480 atoms): 1,205 s on one H100.", "LAK transmission in our DFT code (480 atoms): 3,775 s on one H100.", "r²SCAN transmission in our DFT code, 2 runs (120 atoms): 892 to 1,125 s each on 32 vCPUs (AMD EPYC, AMD EPYC 9755).", "PBEsol transmission in our DFT code, 2 runs (120 atoms): 817 to 1,514 s each on 32 vCPUs (AMD EPYC 9755, Intel Xeon).", "LAK transmission in our DFT code, 2 runs (120 atoms): 1,144 to 2,167 s each on 32 vCPUs (AMD EPYC 9755, Intel Xeon).", "r²SCAN relaxation of a bicrystal and its third vector, in our DFT code, 2 runs (54 atoms): 46 to 70 s each on 16 vCPUs (AMD EPYC, Intel Xeon).", "r²SCAN relaxation between two leads, in our DFT code (86 atoms): 134 s on 32 vCPUs (AMD EPYC)."]}